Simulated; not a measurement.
{"material": "amorphous SiO₂/largely crystalline HfO₂ with an oxide layer of 75% Ta and 25% Pm", "family": "dipole layers between amorphous silica and largely crystalline hafnia", "design": {"dopant": "Pm", "codopant": "Ta", "share": 75}, "added_cations_1e14_per_cm2": {"Pm": 1.81, "Ta": 5.44}, "method": "Learned potentials made this structure. NEP89 quenched the two films, and PET-MAD relaxed them, and then, with every mass set to 25 u, melted the middle of the stack at 5000 K, held it at 3200 K for 4.5 ps, cooled it to 1400 K in 9 ps and then to 100 K, and relaxed it. r²SCAN in our DFT code at 500 eV (PAW, Γ point, dipole correction) then relaxed it for up to 12 steps, towards 0.12 eV/Å. Atoms tagged 0 stayed where the potentials put them, and those tagged 2 moved as one body. The undoped stacks' and crystalline oxides' values were calculated beforehand in our DFT code, with the same PAW files. A threshold shift is the vacuum step of a blank, which is the same stack with a layer of HfO₂, less this stack's. The learned potential is poor for open 4f shells, so it melted La in place of Pm, and only the DFT relaxation tells the two apart. There Pm is trivalent, with its 4f electrons held in the core, so their levels are left out of the gap.", "check_against_measurements": "This method missed its check: for six elements, differences between mean shifts were 0.32 V off, where 0.25 was allowed and predicting no change gives 0.44. That supports a large change's direction, and not its size. The other quantities are unchecked. No measured shift was compared for Pm.", "limits": "There is no silicon channel, gate metal or fixed charge, and the layer was put at the interface by hand. The potentials have no explicit long-range electrostatics. PET-MAD's energies favour large dipoles more than r²SCAN's do, so it probably exaggerates differences between layers. The slab's free faces can set its gap. The melt's height is fixed by an assumed volume for each oxide, which the added thickness mostly repeats.", "note": "This is one small glass. Its step scatters from glass to glass by 0.6 to 1.2 V, depending on the layer, so only the mean of many is a prediction. A state's shares are as our DFT code divides it among the atoms, and another division would give other shares.", "caution": "Some of these results are doubtful; see the notes after them.", "zero_of_the_shifts": "The blank only adds HfO₂ to HfO₂, which should shift nothing, yet its vacuum step lies 0.26 ± 0.05 V from that of the stack with no layer, for an unknown cause. So the zero of these shifts is unsure by about that much, and those from the blank were mostly more negative than the measured ones. This layer's mean shift is negative from the blank and positive from the stack with no layer, so the calculation doesn't show which way it moves a threshold.", "threshold_shift_of_all_cells_V": {"mean": -0.23, "standard_error": 0.068, "cells": 128, "mean_from_the_stack_with_no_layer": 0.035}, "r2SCAN": {"vacuum_step_hafnia_less_silica_eV": 0.362, "slab_gap_eV": 3.432, "highest_filled_state_shares": {"O": 0.95, "Si": 0.0, "Hf": 0.05, "Ta": 0.01, "Pm": 0.0}, "lowest_empty_state_shares": {"O": 0.36, "Si": 0.02, "Hf": 0.02, "Ta": 0.5, "Pm": 0.1}, "threshold_shift_V": -2.007, "largest_force_left_eV_per_angstrom": 0.119, "dopants": {"Pm": {"effective_coordination_number": 5.89, "oxygen_bond_angstrom": 2.366, "share_of_its_oxygens_on_Si": 0.46, "share_of_its_oxygens_on_Hf": 0.46}, "Ta": {"effective_coordination_number": 4.34, "oxygen_bond_angstrom": 1.903, "share_of_its_oxygens_on_Si": 0.08, "share_of_its_oxygens_on_Hf": 0.75}}, "Si_O_Si_bridges": 43, "oxygens_on_one_Si": 10, "O_O_bonds": 0}, "structure_from_the_learned_potentials": {"cell_angstrom": [10.5, 10.5, 30.0], "elements": "O O O O O O Si Si Si O O O Si O Si Si Si Si O O O O O Si O O O Si O O Si O O O Si O O O Si O O Si O O O O O Si Si O Si O O O O O Si O O Si O Si O Si Si Si O O Si O O O O Hf Hf O Hf Hf O O Hf O O O Hf O O O O O O O Hf O Hf O O O O O Hf Hf O O O Hf Hf Hf O Hf O Hf O O O Hf O Hf O O O O O Hf O O O O O Hf O O Hf O Hf O O O Hf O O Hf Hf O Ta Ta O O Ta Pm O O O Ta Ta O O O O O O O O O O O Ta O O Pm", "tags": "11001100000011010001100001110101101101101100000100001011100001010101011112222112122221212122212121222122211211112112121221211112221211111111221211111111111111111111111111", "positions_angstrom": [[0.226, 5.774, 12.46], [1.715, 7.997, 13.044], [2.245, 6.961, 6.105], [9.739, 0.756, 5.318], [9.861, 1.423, 10.255], [5.946, 0.03, 10.724], [4.377, 3.445, 6.886], [8.325, 4.834, 6.667], [2.793, 5.748, 7.033], [3.972, 4.904, 6.254], [1.731, 2.239, 8.957], [9.006, 8.667, 5.646], [2.551, 9.354, 13.306], [4.385, 8.701, 18.677], [6.05, 4.673, 8.894], [6.489, 0.776, 12.127], [5.438, 9.182, 6.723], [8.047, 7.608, 6.443], [8.058, 1.578, 7.089], [1.746, 1.37, 11.232], [4.522, 8.135, 10.302], [2.16, 9.079, 7.856], [0.265, 2.458, 6.895], [9.608, 6.411, 8.678], [4.755, 3.789, 8.447], [6.895, 3.931, 10.03], [8.106, 0.464, 12.102], [9.319, 0.068, 10.97], [3.973, 8.956, 6.047], [8.492, 4.259, 12.016], [6.451, 1.424, 6.967], [6.416, 2.398, 12.095], [4.567, 3.515, 18.427], [10.213, 9.863, 7.525], [9.863, 4.915, 11.405], [0.337, 3.773, 10.753], [1.187, 9.284, 5.448], [5.686, 6.163, 9.357], [4.451, 5.76, 12.482], [9.506, 5.06, 7.779], [9.353, 6.007, 10.23], [0.712, 6.861, 13.596], [5.422, 9.258, 8.366], [1.712, 4.614, 7.505], [3.032, 2.526, 6.773], [6.487, 8.022, 6.316], [5.645, 2.652, 6.255], [4.128, 6.716, 9.757], [9.346, 2.083, 6.229], [3.34, 6.514, 8.346], [2.411, 8.58, 6.32], [6.914, 4.845, 7.514], [3.782, 9.224, 14.443], [8.411, 7.38, 8.052], [8.694, 9.456, 10.016], [4.83, 7.241, 13.013], [0.769, 2.264, 10.307], [0.404, 7.352, 8.449], [8.251, 6.157, 5.73], [1.647, 2.975, 7.527], [6.047, 0.08, 6.163], [2.362, 10.487, 10.599], [5.942, 1.275, 8.5], [6.926, 3.885, 11.66], [10.173, 9.781, 5.904], [5.124, 0.122, 9.306], [8.738, 3.546, 5.745], [3.566, 0.348, 9.545], [0.667, 8.96, 8.469], [5.84, 0.018, 13.364], [1.071, 9.679, 9.909], [3.063, 9.738, 11.824], [6.6, 3.887, 16.006], [1.96, 4.298, 23.149], [8.957, 4.292, 23.155], [0.208, 0.157, 22.858], [0.214, 6.882, 24.251], [7.056, 8.321, 20.559], [4.16, 4.919, 16.156], [7.211, 5.407, 22.871], [1.74, 5.374, 19.407], [7.211, 0.158, 22.864], [5.463, 5.738, 24.682], [0.193, 2.878, 22.667], [3.71, 1.629, 24.25], [7.538, 6.544, 19.75], [1.958, 0.489, 24.668], [5.497, 3.916, 21.006], [5.457, 2.926, 24.635], [0.039, 3.932, 18.989], [1.968, 8.182, 24.614], [3.727, 8.131, 22.662], [0.205, 1.63, 24.25], [5.41, 6.892, 20.839], [3.718, 6.884, 24.25], [5.92, 4.997, 12.24], [8.964, 8.179, 24.628], [8.218, 9.723, 15.001], [1.964, 5.742, 24.674], [1.952, 2.928, 24.617], [5.464, 9.544, 23.146], [0.408, 8.232, 20.513], [8.96, 0.484, 24.675], [3.713, 0.158, 22.856], [5.468, 8.18, 24.625], [7.173, 2.583, 20.486], [3.237, 0.626, 15.396], [5.463, 4.293, 23.158], [5.403, 9.417, 21.048], [2.496, 4.636, 15.12], [1.876, 3.973, 20.875], [5.554, 5.365, 19.522], [5.455, 0.483, 24.673], [8.877, 1.59, 20.39], [1.971, 6.873, 20.76], [7.208, 1.63, 24.257], [5.94, 1.263, 19.6], [8.959, 9.543, 23.148], [2.084, 9.342, 21.086], [8.966, 5.736, 24.679], [3.718, 2.879, 22.669], [8.368, 7.36, 16.934], [3.715, 5.406, 22.865], [0.637, 0.301, 18.084], [8.963, 8.979, 20.978], [6.058, 6.08, 17.635], [10.363, 2.034, 17.194], [8.951, 2.927, 24.633], [7.206, 2.877, 22.672], [1.962, 9.548, 23.142], [7.229, 3.941, 19.031], [0.21, 5.404, 22.865], [3.715, 7.978, 20.472], [6.01, 9.276, 16.261], [0.004, 2.663, 20.594], [8.939, 4.173, 21.032], [4.952, 1.15, 16.731], [8.954, 4.881, 17.042], [5.746, 8.583, 14.237], [0.685, 3.637, 15.095], [0.208, 8.129, 22.665], [7.216, 6.884, 24.257], [8.87, 5.194, 19.256], [7.217, 8.128, 22.667], [5.152, 10.393, 18.334], [8.894, 9.15, 13.408], [1.888, 0.163, 13.977], [9.826, 7.659, 13.968], [0.066, 3.783, 16.828], [6.847, 8.094, 10.365], [7.011, 9.371, 18.705], [3.654, 5.978, 19.211], [1.701, 4.694, 17.291], [7.866, 9.129, 16.968], [4.897, 3.277, 16.623], [1.351, 6.255, 14.9], [6.682, 6.829, 14.928], [0.752, 9.0, 18.783], [2.046, 0.17, 16.746], [3.411, 2.65, 15.375], [1.209, 1.413, 19.705], [7.376, 8.358, 12.687], [3.698, 5.758, 10.99], [3.461, 4.925, 13.41], [10.198, 9.894, 12.2], [9.284, 10.19, 17.414], [7.216, 5.759, 16.321], [3.559, 0.543, 18.913], [10.435, 6.462, 19.467], [3.62, 2.176, 20.362]]}, "structure_after_r2SCAN": {"cell_angstrom": [10.5, 10.5, 30.0], "elements": "O O O O O O Si Si Si O O O Si O Si Si Si Si O O O O O Si O O O Si O O Si O O O Si O O O Si O O Si O O O O O Si Si O Si O O O O O Si O O Si O Si O Si Si Si O O Si O O O O Hf Hf O Hf Hf O O Hf O O O Hf O O O O O O O Hf O Hf O O O O O Hf Hf O O O Hf Hf Hf O Hf O Hf O O O Hf O Hf O O O O O Hf O O O O O Hf O O Hf O Hf O O O Hf O O Hf Hf O Ta Ta O O Ta Pm O O O Ta Ta O O O O O O O O O O O Ta O O Pm", "tags": "11001100000011010001100001110101101101101100000100001011100001010101011112222112122221212122212121222122211211112112121221211112221211111111221211111111111111111111111111", "positions_angstrom": [[0.228, 5.589, 12.404], [1.688, 7.791, 12.953], [2.245, 6.961, 6.105], [9.739, 0.756, 5.318], [9.87, 1.292, 10.29], [6.026, -0.093, 10.658], [4.377, 3.445, 6.886], [8.325, 4.834, 6.667], [2.793, 5.748, 7.033], [3.972, 4.904, 6.254], [1.731, 2.239, 8.957], [9.006, 8.667, 5.646], [2.468, 9.163, 13.314], [3.885, 8.442, 18.713], [6.05, 4.673, 8.894], [6.522, 0.597, 12.107], [5.438, 9.182, 6.723], [8.047, 7.608, 6.443], [8.058, 1.578, 7.089], [1.751, 1.359, 11.24], [4.514, 8.086, 10.326], [2.16, 9.079, 7.856], [0.265, 2.458, 6.895], [9.608, 6.411, 8.678], [4.755, 3.789, 8.447], [6.887, 3.865, 9.988], [8.125, 0.237, 12.107], [9.372, -0.098, 10.989], [3.973, 8.956, 6.047], [8.436, 4.179, 11.984], [6.451, 1.424, 6.967], [6.48, 2.213, 12.021], [4.21, 3.289, 18.469], [10.213, 9.863, 7.525], [9.798, 4.823, 11.355], [0.236, 3.695, 10.643], [1.187, 9.284, 5.448], [5.707, 6.158, 9.376], [4.325, 5.477, 12.434], [9.506, 5.06, 7.779], [9.323, 5.975, 10.213], [0.704, 6.665, 13.548], [5.422, 9.258, 8.366], [1.712, 4.614, 7.505], [3.032, 2.526, 6.773], [6.487, 8.022, 6.316], [5.645, 2.652, 6.255], [4.119, 6.67, 9.782], [9.346, 2.083, 6.229], [3.34, 6.514, 8.346], [2.411, 8.58, 6.32], [6.914, 4.845, 7.514], [3.73, 8.964, 14.376], [8.411, 7.38, 8.052], [8.758, 9.328, 9.978], [4.67, 6.944, 12.976], [0.742, 2.194, 10.293], [0.404, 7.352, 8.449], [8.251, 6.157, 5.73], [1.647, 2.975, 7.527], [6.047, 0.08, 6.163], [2.362, 10.461, 10.641], [5.942, 1.275, 8.5], [6.893, 3.733, 11.618], [10.173, 9.781, 5.904], [5.136, 0.109, 9.311], [8.738, 3.546, 5.745], [3.59, 0.34, 9.608], [0.667, 8.96, 8.469], [5.816, -0.208, 13.264], [1.084, 9.674, 9.902], [2.988, 9.675, 11.866], [6.307, 3.555, 16.032], [1.578, 4.061, 23.119], [8.575, 4.055, 23.125], [-0.174, -0.08, 22.828], [-0.169, 6.645, 24.221], [6.714, 8.03, 20.524], [3.878, 4.524, 16.141], [6.829, 5.17, 22.841], [1.348, 5.118, 19.336], [6.829, -0.079, 22.834], [5.08, 5.501, 24.652], [-0.19, 2.641, 22.637], [3.327, 1.392, 24.22], [7.187, 6.282, 19.689], [1.576, 0.252, 24.638], [5.134, 3.77, 20.988], [5.075, 2.689, 24.605], [-0.331, 3.659, 18.893], [1.586, 7.945, 24.584], [3.345, 7.894, 22.632], [-0.178, 1.393, 24.22], [5.054, 6.662, 20.799], [3.336, 6.647, 24.22], [5.79, 4.721, 12.214], [8.582, 7.942, 24.598], [8.036, 9.324, 14.886], [1.582, 5.505, 24.644], [1.57, 2.691, 24.587], [5.081, 9.306, 23.116], [-0.001, 7.957, 20.483], [8.578, 0.247, 24.645], [3.331, -0.079, 22.826], [5.086, 7.943, 24.595], [6.846, 2.432, 20.522], [3.144, 0.157, 15.628], [5.081, 4.056, 23.128], [5.038, 9.208, 20.9], [2.311, 4.265, 15.0], [1.491, 3.736, 20.826], [5.211, 5.165, 19.442], [5.073, 0.246, 24.643], [8.497, 1.373, 20.342], [1.545, 6.557, 20.739], [6.825, 1.393, 24.227], [5.516, 1.134, 19.926], [8.577, 9.306, 23.118], [1.67, 9.018, 21.057], [8.584, 5.499, 24.649], [3.335, 2.642, 22.639], [8.011, 7.093, 16.946], [3.333, 5.169, 22.836], [0.246, 0.04, 18.027], [8.58, 8.721, 20.958], [5.691, 5.843, 17.526], [10.166, 1.768, 17.002], [8.569, 2.69, 24.603], [6.823, 2.64, 22.642], [1.579, 9.31, 23.112], [6.851, 3.713, 18.969], [-0.172, 5.167, 22.835], [3.276, 7.64, 20.479], [5.807, 8.932, 15.995], [-0.365, 2.416, 20.545], [8.579, 3.959, 20.974], [4.658, 0.768, 17.131], [8.651, 4.606, 16.936], [5.684, 8.302, 14.081], [0.428, 3.44, 14.962], [-0.175, 7.892, 22.635], [6.834, 6.646, 24.227], [8.517, 4.928, 19.155], [6.835, 7.891, 22.637], [4.683, 10.14, 18.866], [8.826, 8.878, 13.33], [1.772, -0.148, 14.137], [9.798, 7.417, 13.921], [-0.208, 3.532, 16.709], [6.839, 8.092, 10.254], [6.605, 9.067, 18.677], [3.273, 5.724, 19.21], [1.41, 4.396, 17.226], [7.479, 8.862, 16.959], [4.643, 2.922, 16.696], [1.376, 6.005, 14.812], [6.537, 6.464, 14.778], [0.243, 8.753, 18.758], [1.846, -0.199, 16.916], [3.269, 2.189, 15.43], [0.771, 1.184, 19.601], [7.349, 8.069, 12.487], [3.654, 5.607, 10.904], [3.325, 4.567, 13.297], [10.214, 9.69, 12.207], [8.86, 10.02, 17.304], [6.914, 5.471, 16.267], [3.113, 0.288, 19.422], [10.059, 6.2, 19.387], [3.308, 2.226, 20.369]]}, "notes_on_the_results": {"known_limit": "Where our DFT code holds a lanthanide's 4f shell in the core, it uses pslibrary's PAW files with an added f projector. That projector was set by agreement with VASP, so a repeat in VASP isn't wholly independent. "}, "run_times": ["melt and quench of 2 cells with the learned potential PET-MAD, 64 runs (170 atoms): 2,063 to 6,745 s each on 4 vCPUs (AMD EPYC, Intel Xeon).", "r²SCAN relaxation in our DFT code, 128 runs (170 atoms): 132 to 729 s each on 16 vCPUs (AMD EPYC, Intel Xeon).", "HSE06 single point in our DFT code, 4 runs (170 atoms): 686 to 1,830 s each on 16 vCPUs (AMD EPYC, Intel Xeon)."]}